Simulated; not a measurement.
{"formula": "K4Ag2AsP", "space_group": "Amm2", "property": "band gap", "method": {"name": "HSE06, without phonons or spin–orbit coupling, but for the values that name the coupling", "program": "dft", "known_error": "In our tests on 80 compounds of Cu or Ag, HSE06 missed the measured gap by 0.35 eV on average, and was usually too narrow."}, "notes": ["Coordinates of k are in the reciprocal axes of the conventional cell."], "structure": {"cell": {"a": 5.912, "b": 9.813, "c": 7.777}, "sites": [["K", "4d", 0, 0.1697, 0], ["K", "4e", 0.5, 0.172, 0.2816], ["Ag", "4c", 0.2522, 0, 0.6486], ["As", "2a", 0, 0, 0.3848], ["P", "2b", 0.5, 0, 0.8996]], "relaxed_in": "r²SCAN+rVV10", "starting_structure": "a calculated one from the Open Quantum Materials Database"}, "values": {"band_gap_eV": 1.83, "gap_type": "indirect", "valence_top_at": "zone-boundary point k = (0, 1, 0)", "conduction_bottom_at": "Γ", "least_direct_gap_eV": 1.96, "least_direct_gap_at": "Γ", "band_gap_with_spin_orbit_eV": 1.81}, "ground_state": {"method": "r²SCAN+rVV10", "program": "dft", "energy_above_hull_meV_per_atom": 1, "band_gap_eV": 1.45, "magnetic_order": "none"}, "notes_on_the_results": {"notes": ["The gap with spin–orbit coupling is HSE06's, less the 0.02 eV that the coupling takes from the gap in r²SCAN on this structure."]}, "run_times": {"this_property": ["HSE06 single point with band energies (8 atoms, 105 k-points, bands at 5 k-points): 20 s on 16 vCPUs (AMD EPYC).", "r²SCAN single point, 2 runs (8 atoms): 7 s (36 k-points) and 14 s (180 k-points) on 4 vCPUs.", "r²SCAN single point with band energies, 2 runs (8 atoms, 36 k-points): 9 s (bands at 8 k-points) and 38 s (bands at 70 k-points) on 4 vCPUs (Intel Xeon).", "r²SCAN+SOC single point with band energies (8 atoms, 36 k-points, with a search for the band edges over many further k-points): 22 s on 16 vCPUs (AMD EPYC).", "Together these used 16 vCPU-minutes.", "Of these, the runs added for a study of the band edges with spin–orbit coupling (methods run: r²SCAN, r²SCAN+SOC) used 10 vCPU-minutes.", "A calculation may also rest on runs that weren't added for it."]}}